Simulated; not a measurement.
{"formula": "SrPd3Au9", "space_group": "C2/m", "property": "optical response and colour of a metal", "method": {"name": "r²SCAN", "program": "dft", "known_error": "In our tests on 21 metals, its reflectance near 633 nm missed the measured one by 4 percentage points in the median, but by 19 to 28 in copper, TiN and AuAl₂, and in an earlier test by 38 in VN."}, "notes": ["The spectrum is that of independent particles, without local fields or spin–orbit coupling. The free electrons' damping isn't calculated, but taken as 0.1 eV. The transitions between bands are smeared by 0.1 eV, and their lifetimes, which would smooth peaks and dips, are left out.", "A reflectance is a flat surface's at normal incidence, and the colour is that of its mirror reflection in daylight. They and ε are means over polarisations. The film is free-standing and has that mean ε, and the sunlight is AM1.5G. The sphere is far smaller than the wavelength, and a value for a range is a mean over photon energy.", "r²SCAN puts the filled d bands of Au too high, so any transitions from them begin too low, in a true metal by some tenths of an eV.", "The lowest plasmon is taken as the first energy at which ε₁ rises through zero with an ε₂ under 2, or under 5 if that zero is sharp."], "structure": {"cell": {"a": 5.625, "b": 13.145, "c": 7.085, "beta": 112.25}, "sites": [["Sr", "2a", 0, 0, 0], ["Pd", "2c", 0, 0, 0.5], ["Pd", "4e", 0.25, 0.25, 0], ["Au", "2d", 0, 0.5, 0.5], ["Au", "8j", 0.1094, 0.3897, 0.218], ["Au", "8j", 0.1535, 0.1742, 0.3417]], "relaxed_in": "r²SCAN", "starting_structure": "a calculated one from the Alexandria database"}, "values": {"unscreened_plasma_energy_of_free_electrons_eV": 4.76, "least_unscreened_plasma_energy_over_polarisations_eV": 4.16, "polarisation_of_plasmon_and_onset": "in the direction in which the crystal conducts best", "lowest_plasmon_eV": null, "interband_onset_eV": null, "reflectance_percent": {"450 nm": 49, "550 nm": 52, "633 nm": 56, "650 nm": 57}, "permittivity_at_633_nm": {"ε1": -4.6, "ε2": 14}, "interband_ε2": {"0.5 eV": 53, "0.75 eV": 44, "1 eV": 37, "1.25 eV": 25, "1.5 eV": 19, "2 eV": 14, "3 eV": 11, "5 eV": 5.1}, "plasmonic_quality_−ε1/ε2_at_633_nm": 0.32, "colour_CIELAB": {"L*": 78, "a*": 2, "b*": 4, "C*": 4}, "sunlight_absorbed_by_an_opaque_piece_percent": 38, "daylight_through_a_10_nm_film_percent": 32, "width_of_hyperbolic_range_eV": 0.0, "absorption_of_a_small_sphere_in_water_um2_per_um3": {"400 to 700 nm": 21, "700 to 1350 nm": 5.5}, "mean_interband_ε2_from_800_to_2500_nm": 35}, "ground_state": {"method": "r²SCAN", "program": "dft", "energy_above_hull_meV_per_atom": 26, "magnetic_order": "none"}, "notes_on_the_results": {"notes": ["The free electrons' plasma energy is 4.76 eV (5.1 nearly perpendicular to the ab plane, 4.9 along b and 4.2 at 4° from a). The plasmon is given for light polarised in the direction in which the crystal conducts best. That polarisation's ε₁ first rises through zero at 6.78 eV, but with an ε₂ of 3.4 that is too damped to count as a plasmon. With such a loss a zero counts only if its width is under a fifth of its energy, and this one's width is more than that energy. That polarisation has no plasmon up to 24 eV.", "For light polarised in the direction in which the crystal conducts best, the ε₂ of the transitions between bands is already over 1 at 0.3 eV, the lowest energy that is looked at, so no onset is given.", "At 633 nm, depending on the polarisation, the reflectance runs from 54 to 58%, a contrast of 4 points.", "The absorption of a small sphere of it in water has no strong, clear peak between 0.5 and 5 eV, but rises to 92 μm² per μm³ by 5 eV. The sphere's plasmon needs ε₁ near −3.5 and a small ε₂.", "From 6.64 eV to 6.83 eV, ε₁ is negative for one polarisation and positive for another. But to count as hyperbolic it has to be larger in size than ε₂ in both, and no such range is 0.05 eV wide. Within that stretch it comes nearest at 6.72 eV, where ε is −0.07 + 3.3i at 14° from c and 0.07 + 3.3i along b."]}, "run_times": {"this_property": ["r²SCAN single point with independent-particle optics (13 atoms, 288 k-points, 211 bands, k·p interpolation between the k-points): 1.8 min on 16 vCPUs (Intel Xeon)."]}}